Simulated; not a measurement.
{"formula": "K2(H6TeO6)(SeO4)", "space_group": "C2/c", "property": "relaxed structure and formation energy", "method": {"name": "r²SCAN", "program": "dft", "known_error": "On oxides and halides in our tests, it missed measured formation enthalpies by 0.07 eV per atom and volumes by 1% on average. Its competing phases and elements may have used any of our builds. Put on one zero, their energies agreed within 0.13 meV per atom in nine of ten, but about one magnetic run in fifty ended in another state."}, "notes": ["The values with spin–orbit coupling rest on a further run, with no atom moved. All the others leave it out.", "The hull is built from a list of measured and predicted phases of these elements, in the same method. Most of those were relaxed by a learned potential and then loosely by DFT, which in a few left the potential's cell as it was.", "The formation energy leaves out zero-point energy, which matters with so much hydrogen.", "A label such as H1 counts that element's sites, in the structure's order.", "The gap in r²SCAN is typically 20 to 30% too narrow, by our tests."], "structure": {"cell": {"a": 11.575, "b": 6.424, "c": 13.753, "beta": 105.98}, "sites": [["K", "8f", 0.1513, 0.1958, 0.6394], ["H", "8f", 0.0951, 0.4824, 0.4326], ["H", "8f", 0.1059, 0.015, 0.8927], ["H", "8f", 0.1618, 0.3009, 0.14], ["Te", "4c", 0.25, 0.25, 0], ["Se", "4e", 0, 0.2878, 0.25], ["O", "8f", 0.0342, 0.4343, 0.1629], ["O", "8f", 0.0982, 0.1113, 0.9474], ["O", "8f", 0.1175, 0.1407, 0.3001], ["O", "8f", 0.1713, 0.4834, 0.4873], ["O", "8f", 0.2326, 0.2208, 0.1353]], "relaxed_in": "r²SCAN", "before_relaxation": {"source": "a calculated one from the Materials Project", "space_group": "Cc", "cell": {"a": 11.716, "b": 6.526, "c": 13.997, "beta": 106.5}, "sites": [["K", "4a", 0, 0.1949, 0], ["K", "4a", 0.2011, 0.287, 0.7146], ["H", "4a", 0.0144, 0.3004, 0.4926], ["H", "4a", 0.19, 0.2056, 0.2155], ["H", "4a", 0.2437, 0.4903, 0.4602], ["H", "4a", 0.2556, 0.0194, 0.9238], ["H", "4a", 0.4442, 0.0209, 0.2884], ["H", "4a", 0.4583, 0.4853, 0.7461], ["Te", "4a", 0.1016, 0.2513, 0.3545], ["Se", "4a", 0.351, 0.2172, 0.1041], ["O", "4a", 0.0192, 0.4856, 0.8449], ["O", "4a", 0.0862, 0.2213, 0.4901], ["O", "4a", 0.117, 0.2803, 0.2192], ["O", "4a", 0.1807, 0.0154, 0.8671], ["O", "4a", 0.2318, 0.3598, 0.0513], ["O", "4a", 0.2534, 0.3939, 0.4063], ["O", "4a", 0.3165, 0.0779, 0.1942], ["O", "4a", 0.3869, 0.0656, 0.0196], ["O", "4a", 0.4498, 0.3886, 0.8004], ["O", "4a", 0.4683, 0.3681, 0.1522]]}}, "values": {"formation_energy_eV_per_atom": -1.226, "energy_above_hull_meV_per_atom": 0, "cohesive_energy_eV_per_atom": 3.67, "band_gap_eV": 4.47, "gap_is_direct": false, "least_direct_gap_eV": 4.55, "density_g_per_cm3": 3.05, "volume_Å3_per_atom": 12.29, "magnetic_order": "none", "formation_energy_with_spin_orbit_eV_per_atom": -1.222, "band_gap_with_spin_orbit_eV": 4.47, "least_direct_gap_with_spin_orbit_eV": 4.55, "dimensions_of_bonding": 3, "is_polar": false, "nearest_neighbours_Å": {"H–O": 0.99, "Se–O": 1.64, "Te–O": 1.92, "K–O": 2.78}, "neighbours": {"K": "9 O at 2.78 to 3.25 Å [1 more O at 3.87 Å]", "H1 and H2": "1 O at 0.99 to 1.00 Å, facing 1 O at 1.65 to 1.73 Å (O–H···O 170 to 179°)", "H3": "1 O at 0.99 Å, facing 1 O at 1.81 Å (O–H···O 173°)", "Te": "6 O (4 at 1.92 and 2 at 1.94 Å) [TeO₆ octahedron]", "Se": "4 O (2 at 1.64 and 2 at 1.65 Å) [SeO₄ tetrahedron]", "O1": "1 Se at 1.65 Å and 1 K at 2.80 Å", "O2 and O4": "1 H at 0.99 to 1.00 Å, 1 Te at 1.92 Å and 2 K (1 at 2.85 to 2.86 and 1 at 3.22 to 3.25 Å)", "O3": "1 Se at 1.64 Å and 2 K at 2.78 and 3.19 Å", "O5": "1 H at 0.99 Å, 1 Te at 1.94 Å and 2 K at 2.84 and 3.07 Å"}, "lowest_mixture_of_other_formulas": [{"formula": "H6TeO6", "space_group": "P2_1/c", "share_of_atoms": 0.65, "formation_energy_eV_per_atom": -1.032, "structure_is_from": "the Materials Project"}, {"formula": "K2SeO4", "space_group": "Pnma", "share_of_atoms": 0.35, "formation_energy_eV_per_atom": -1.55, "structure_is_from": "the Materials Project"}], "energy_above_that_mixture_meV_per_atom": -13}, "measured": ["Measured at 293 K: a = 11.536 Å, b = 6.427 Å, c = 13.898 Å and β = 105.95° (Dammak et al., Acta Crystallographica E, 2005; COD 2205401). The relaxed volume is 0.8% smaller. In the measured cell, the relaxed fractional coordinates put every atom but H within 0.06 Å of its measured place, and every H within 0.20 Å. A measured place of H is often rough, above all where it was found with X-rays, which hardly see H and put it too near the atom that it is bonded to.", "Measured: volume 12.38 Å³/atom (293 K, diffraction)."], "notes_on_the_results": {"notes": ["DFT reaches this structure both by itself and after a learned potential has taken the relaxation's first steps. No distortion of lower symmetry was looked for, except any that an order of spins or orbitals brings, so the crystal may be unstable against one.", "The crystal's relaxation began in space group Cc with 40 atoms in the primitive cell, and ended within 0.03 Å of the higher symmetry of space group C2/c.", "The formation energy is relative to bcc K, H₂ molecules, trigonal Te, trigonal Se and O₂ molecules.", "No other structure of this formula was found to lie lower.", "The relaxed crystal is itself among the listed phases, one from the Materials Project, and the Materials Project or the COD lists a sample in its space group.", "No moments survive from a start with parallel spins.", "The band gap is indirect, from the zone-boundary point k = (1, 0, 0) to Γ. The least direct gap lies at Γ. Here k is in the reciprocal axes of the conventional cell."]}, "run_times": {"relaxation_and_ground_state": ["The learned potential PET-MAD, first guess at the structure, which DFT may not use (40 atoms): 15 s on 4 vCPUs (AMD EPYC).", "r²SCAN single point, 2 runs (40 atoms, 24 k-points, spin-polarised): 14 to 18 s each on 16 vCPUs (AMD EPYC).", "r²SCAN single point (40 atoms, 15 k-points): 23 s on 4 vCPUs (AMD EPYC).", "r²SCAN relaxation, 3 runs (40 atoms): from 14 s (15 k-points, 5 steps) to 33 s (100 k-points, 2 steps) on 16 vCPUs (AMD EPYC), summing to 71 s.", "r²SCAN single point with band energies, 2 runs (40 atoms, 24 k-points): 13 s (bands at 10 k-points) and 24 s (bands at 40 k-points) on 16 vCPUs (AMD EPYC).", "r²SCAN+SOC single point with band energies (40 atoms, 15 k-points, bands at 10 k-points): 30 s on 16 vCPUs (AMD EPYC).", "Together these used 48 vCPU-minutes."]}}